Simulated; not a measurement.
{"property": "capture of carriers at a defect's level", "host": "α-Al₂O₃", "formula": "Al2O3", "space_group": "R-3c", "defect": "C on a site of Al", "symbol": "C_Al", "level": "(+2/+1)", "series": ["Capture at the levels of C_Al in α-Al₂O₃", "Capture at the (+2/+1) level of C_Al in α-Al₂O₃, alone and with a neighbouring defect", "Capture at the (+2/+1) level of defects on a site of Al in α-Al₂O₃", "Capture at the (+2/+1) level of C on a cation's site, in several hosts"], "method": "Every value is calculated by DFT, and not measured, in our plane-wave PAW DFT code. Each is under its method's name: the screened hybrid HSE06; DD-r²SCAN, which is r²SCAN with a share of 1/ε∞ = 0.322 of unscreened exact exchange; the middle-range hybrid HISS; or plain r²SCAN, whose gap is too narrow. The cell has 190 sites, on r²SCAN's lattice, with one mean-value k-point and smooth cutoffs centred on 510 eV (HSE06 and HISS) and 540 eV (DD-r²SCAN and r²SCAN). Each charge's start came from a search of many sites, shapes and spins in r²SCAN and HSE06, on an earlier build. HSE06 relaxed those starts. To find two states that a downhill path joins, one charge's structure is then given the other charge and relaxed. Each method relaxed both states at those spins, and followed each along the line through the minima, with closed shells kept unpolarised. Lower electronic states were searched for at both minima's structures, and not at the other points. The points take a looser SCF tolerance than the default, which moved a test's energy by under 0.2 meV. Where the carrier leaves its orbital on the defect, the difference of the two curves is extended as a straight line. Levels have Kumagai and Oba's correction (Phys. Rev. B 89, 195205), and count from that method's own band edges. The ions beyond the cell are added, as a second vibration that a point charge displaces, to the relaxation energies, Huang–Rhys factors, light, barriers and cross-sections. Cross-sections follow Alkauskas, Yan and Van de Walle (Phys. Rev. B 90, 075202), on each method's anharmonic curves. All take HSE06's electron–phonon coupling with the bands within 26 meV of the edge, uncorrected for the cell's charge, and a point charge's Sommerfeld factor at HSE06's harmonic mean mass. That analysis is by our own code. There is no spin–orbit coupling, dispersion term, vibrational entropy or narrowing of the gap by vibrations.", "lab_check": {"result": "This kind missed most of the marks that were set before it was compared with measurements. Only its levels passed. The figures are HSE06's, mostly for Si, Ge and GaN, and no gate oxide or silicon nitride was checked.", "levels": "Passed in HSE06 and DD-r²SCAN, and missed in the other two. 55 of 57 were found, and missed by 0.13 eV on average (10% of the gap), and by up to 0.67. DD-r²SCAN's missed by 0.13, HISS's by 0.18 and r²SCAN's by 0.28. Differences within a host missed by 0.14 eV, which is 90% of their mean size, though those over 0.2 eV had the right sign in 93% of pairs. The only three in oxides (Ga₂O₃ and ZnO) were all about 0.4 eV too shallow (34 to 71% of their depth). HSE06's gaps of GaN and AlN are 8% too narrow, and the other hybrids' 5 to 16% too wide. Oxides' gaps may be further off.", "relaxation_energies": "Missed. 20 were too large by 0.17 eV on average (53% of the measured mean), as an offset and not a factor, and the other hybrids' were larger still. In GaN about 0.07 eV of that comes from how the measured ones are defined. Changes within a host were good to 28%, and those over 0.1 eV had the right sign in 96% of pairs. Ten phonon energies were 37% too low, largely as they leave out the ions beyond the cell.", "light": "Missed. All 16 energies were too low, by 0.45 eV on average (17%; DD-r²SCAN's missed by 12% and HISS's by 11%) and by up to 1.3 in ZnO, though changes over 0.2 eV within a host all had the right sign. Ten widths in GaN were within 11% on average, but their order was unreliable.", "cross_sections": "Missed badly. 30 of 44 got a value. The 16 that release under three times their relaxation energy were off by a median factor of 10, and by up to 10⁵. The other 14 were off by a median factor of about 6,000, and by up to 10¹⁰ or more, nearly all too low, as were all 7 at attractive centres.", "barriers": "Missed. The cross-sections' own had a value for only 11, which missed by 0.02 eV on average, or as much as their size. Of the 16 classical barriers on the curves, 8 were under 0.1 eV, and the rest were 0.12 to 2.3 eV. So a high barrier or a small cross-section here doesn't show that the real capture is slow."}, "known_error": "A random sample, of 69 levels of 25 defects, was repeated in HSE06 in a cell about twice as large, at one k-point. In gaps over 2 eV the levels moved by 0.3% of the gap on average, the relaxation energies by 1.5% of their mean and the barriers by 5% of theirs. In narrower gaps those were 1.3%, 7% and 27%, the last mostly in a few cases. Cross-sections typically moved under twofold, but at worst by over 10⁵ (in Ge). By the later, fuller set of those repeats, about one in nine distances between the minima, and one in seven Huang–Rhys factors, moved by 10% or more. Searching 26 crossings in all coordinates changed their barriers by about 20% of their mean, and lowered 5 by over 0.1 eV. In a small cell, VASP's HSE06 repeated 172 sums of the two relaxation energies to 0.3% of their mean in the wider gaps, and to 0.5% in the narrower. In one more it ended in another electronic state, and was 55% higher. A barrier that rests on an extended curve is rough. Searching 61 defects again, with three times the random moves, found a lower state at 7 of their 183 stable charges (4%).", "definitions": "Q is the mass-weighted distance along the straight line from the higher charge's minimum (x = 0) to the lower's (x = 1). A charge's relaxation energy is its energy at the other's structure above its own minimum. Its phonon energy is from the cell's curvature along Q about that minimum, and its Huang–Rhys factor counts the phonons in its relaxation. A barrier on the curves is the least classical energy at which the two states meet, with the carrier at its band's edge. Tunnelling or a crossing off the line can make a real activation energy far lower, and a repulsive centre's field adds to it. Marcus's is (released − λ)²/4λ, for the mean relaxation energy λ, where the two are within twofold. A capture is inverted if it releases more than the final charge's relaxation energy. Light's energies are vertical ones, between the level and that band's edge. They're given where they lie in the gap and both charges keep the carrier on the defect, and don't show that it glows. A width is at half height, for a Gaussian. It takes one vibration along the line for all those in the cell, and so is narrower than they would give wherever soft and stiff ones both take part. A cross-section is for direct capture by many phonons alone, into one final structure, and is the coefficient over √(3kT/m), with the density-of-states mass. It leaves out capture through excited or hydrogen-like states, other vibrations, Auger capture and light, so a real one can be far larger. The carrier is taken to be in its band, though many oxides trap holes by themselves. A host's atom between the sites, with an empty site beside it, has sometimes just swung aside by about 1 Å, with its bonds whole. A small v is a vacancy.", "band_gap_eV": {"HSE06": 8.11, "DD-r²SCAN": 10.15, "HISS": 9.45, "r²SCAN": 7.15}, "level_above_valence_band_eV": {"HSE06": 0.62, "DD-r²SCAN": 1.69, "HISS": 1.14, "r²SCAN": 0.02}, "distance_between_the_minima_u½Å": {"HSE06": 1.57, "DD-r²SCAN": 1.66, "HISS": 1.66, "r²SCAN": 1.2}, "longest_move_of_an_atom_Å": {"HSE06": 0.15, "DD-r²SCAN": 0.18, "HISS": 0.18, "r²SCAN": 0.11}, "part_of_each_relaxation_energy_from_ions_beyond_the_cell_eV": 0.39, "states": [{"charge": 2, "net_spin_μB": 1, "structure_in_HSE06": "One C lies 0.84 Å from a 6-fold site of Al, with 3 O at 1.28 to 1.29 Å.", "relaxation_is_a_rough_one_from_an_extended_curve_in": "HSE06 and r²SCAN", "relaxation_energy_eV": {"HSE06": 1.2, "DD-r²SCAN": 1.56, "HISS": 1.55, "r²SCAN": 0.78}, "phonon_energy_meV": {"HSE06": 57, "DD-r²SCAN": 60, "HISS": 60, "r²SCAN": 46}, "Huang_Rhys_factor": {"HSE06": 18.0, "DD-r²SCAN": 23.0, "HISS": 23.0, "r²SCAN": 12.0}}, {"charge": 1, "net_spin_μB": 0, "structure_in_HSE06": "One C lies 0.87 Å from a 6-fold site of Al, with 3 O at 1.29 Å.", "relaxation_energy_eV": {"HSE06": 1.51, "DD-r²SCAN": 1.69, "HISS": 1.69, "r²SCAN": 1.05}, "phonon_energy_meV": {"HSE06": 63, "DD-r²SCAN": 65, "HISS": 65, "r²SCAN": 62}, "Huang_Rhys_factor": {"HSE06": 21.0, "DD-r²SCAN": 24.0, "HISS": 24.0, "r²SCAN": 14.0}}], "electron_capture": {"reaction": "C_Al(+2) + e⁻ → C_Al(+1)", "centre": "attractive", "energy_released_eV": {"HSE06": 7.49, "DD-r²SCAN": 8.46, "HISS": 8.31, "r²SCAN": 7.13}, "barrier_on_the_curves_eV": {"HSE06": "over 2.5", "DD-r²SCAN": "over 2.5", "HISS": "over 2.5", "r²SCAN": "over 2.5"}, "Marcus's_barrier_eV": {"HSE06": "over 2.5", "DD-r²SCAN": "over 2.5", "HISS": "over 2.5", "r²SCAN": "over 2.5"}, "emitted_light_eV": {"HSE06": 5.98, "DD-r²SCAN": 6.77, "HISS": 6.61, "r²SCAN": 6.09}, "its_width_at_0_K_eV": {"HSE06": 0.8, "DD-r²SCAN": 0.82, "HISS": 0.82, "r²SCAN": 0.73}, "absorbed_light_that_frees_the_carrier_eV": {"DD-r²SCAN": 10.02}, "doubts_on_the_cross_section": "In HSE06 the capture releases over three times its relaxation energy, where one vibration gives far too little, and other routes usually take over. The coupling along the line is very weak, as it is where symmetry forbids it, so other vibrations, or a band just past the edge, may carry the capture. An attractive centre often captures much faster through its hydrogen-like states.", "direct_multiphonon_cross_section_at_300_K_cm²": {"HSE06": "under 1e-24", "DD-r²SCAN": "under 1e-24", "HISS": "under 1e-24", "r²SCAN": "under 1e-24"}, "in_HSE06": {"coupling_eV_per_u½Å": 0.0016, "coupling_taken_at": "C_Al(+2)", "Sommerfeld_factor_at_300_K": 20.0}}, "hole_capture": {"reaction": "C_Al(+1) + h⁺ → C_Al(+2)", "centre": "repulsive", "energy_released_eV": {"HSE06": 0.62, "DD-r²SCAN": 1.69, "HISS": 1.14, "r²SCAN": 0.02}, "barrier_rests_on_an_extended_curve_in": "HSE06, DD-r²SCAN and r²SCAN", "barrier_on_the_curves_eV": {"HSE06": 0.09, "DD-r²SCAN": 0.0, "HISS": 0.03}, "Marcus's_barrier_eV": {"HSE06": 0.1, "DD-r²SCAN": 0.0, "HISS": 0.04, "r²SCAN": 0.22}, "emitted_light_eV": {"DD-r²SCAN": 0.13}, "absorbed_light_that_frees_the_carrier_eV": {"HSE06": 2.13, "DD-r²SCAN": 3.38, "HISS": 2.83, "r²SCAN": 1.06}, "direct_multiphonon_cross_section_at_300_K_cm²": {"HSE06": 4.2e-19, "DD-r²SCAN": 4.7e-18, "HISS": 1.9e-18, "r²SCAN": 3.6e-21}, "its_range_among_the_hybrids_in_decades": 1.0, "in_HSE06": {"coupling_eV_per_u½Å": 0.024, "coupling_taken_at": "C_Al(+2)", "Sommerfeld_factor_at_300_K": 0.0013, "coefficient_at_300_K_cm³_per_s": 3.3e-12, "cross_section_cm²": {"150 K": 4.7e-20, "450 K": 1.3e-18}, "its_activation_energy_near_300_K_eV": 0.08}}, "agreement_between_methods": {"the_level_lies": {"in the gap's lower half": "HSE06, DD-r²SCAN, HISS and r²SCAN"}, "the_lower_barrier_on_the_curves_is": {"the hole's": "HSE06, DD-r²SCAN, HISS and r²SCAN"}, "the_electron's_capture_is": {"inverted": "HSE06, DD-r²SCAN, HISS and r²SCAN"}, "the_hole's_capture_is": {"not inverted": "HSE06, HISS and r²SCAN", "inverted": "DD-r²SCAN"}, "range_of_λ_among_the_hybrids_as_percent_of_its_mean": 18}, "atoms_in_HSE06": {"orbital_that_takes_the_carrier": "By Löwdin's projections at x = 0.5 and one k-point, which can make like atoms differ, it has 63% on O6 (mostly p) and 15% on O9 (mostly p), and 5% on the half of the atoms that is furthest from the defect.", "bonds_and_near_distances_that_change_most_Å_from_+2_to_+1": ["Al2–O6 2.013 → 1.869", "Al1–O6 1.879 → 1.757", "O7–Al1 1.903 → 2.023", "O8–Al2 1.861 → 1.956", "Al3–O11 1.871 → 1.965", "O9–Al4 2.037 → 1.949"], "columns": "atom | place at x = 0, in Å from the defect's middle | move to x = 1, in Å | moments at x = 0 and 1, in μB | Bader charges likewise", "nearest_atoms": ["C1 | 0.00 0.00 0.00 | -0.01 0.01 0.03 | 0.00 0.00 | 2.39 2.40", "O1 | -1.28 0.00 0.04 | -0.01 0.01 0.01 | 0.00 0.00 | -1.41 -1.41", "O2 | 0.65 1.11 -0.01 | -0.02 0.02 0.06 | 0.01 0.00 | -1.41 -1.41", "O3 | 0.66 -1.11 0.01 | -0.01 0.01 0.05 | 0.01 0.00 | -1.41 -1.41", "O4 | -0.77 -1.30 -2.29 | -0.02 -0.03 0.01 | 0.01 0.00 | -1.69 -1.70", "O5 | -0.74 1.34 -2.30 | -0.03 0.02 0.02 | 0.02 0.00 | -1.69 -1.70", "O6 | 1.62 -0.04 -2.35 | -0.07 0.04 0.07 | 0.71 0.00 | -1.07 -1.70", "Al1 | 2.46 -1.38 -1.34 | -0.07 0.10 -0.09 | 0.01 0.00 | 2.59 2.59", "Al2 | -0.08 0.01 -3.43 | 0.07 0.00 0.11 | 0.01 0.00 | 2.59 2.59", "O7 | 3.02 -2.58 0.03 | 0.00 0.02 -0.02 | 0.00 0.00 | -1.72 -1.72", "Al3 | 2.42 1.48 -3.07 | -0.04 -0.10 0.04 | 0.01 0.00 | 2.59 2.59", "O8 | -1.68 0.14 -4.37 | 0.02 0.00 0.02 | 0.00 0.00 | -1.72 -1.72", "O9 | 3.09 0.11 -4.30 | 0.05 0.03 -0.08 | 0.14 0.00 | -1.61 -1.73", "O10 | -1.47 -2.77 -4.38 | 0.00 -0.01 0.00 | 0.00 0.00 | -1.72 -1.73", "O11 | 3.10 2.67 -4.34 | 0.01 -0.02 0.01 | 0.00 0.00 | -1.73 -1.72", "Al4 | 2.34 1.40 -5.68 | 0.03 -0.01 0.03 | 0.00 0.00 | 2.59 2.59"]}, "curves_in_HSE06": {"columns": "x | Q in u½Å | the cell's energy in eV above its own minimum, of C_Al(+2) | of C_Al(+1). Brackets mark a point that the curve leaves out, as one charge's electrons are changing their state there or before it, and a dash one that wasn't obtained.", "points": ["-1.61 | -2.53 | 2.606 | 7.338", "-1.19 | -1.87 | 1.404 | 5.193", "-0.79 | -1.23 | 0.604 | 3.481", "-0.39 | -0.61 | 0.147 | 2.134", "0.00 | 0.00 | 0.000 | 1.118", "0.25 | 0.39 | 0.058 | 0.635", "0.50 | 0.79 | 0.225 | 0.285", "0.75 | 1.18 | 0.471 | 0.072", "1.00 | 1.57 | (0.709) | 0.000", "1.35 | 2.12 | (0.984) | 0.145", "1.71 | 2.68 | – | 0.607", "2.07 | 3.25 | – | 1.408", "2.44 | 3.83 | – | 2.610"]}, "host_crystal": {"primitive_cell_Å": ["-4.7596 0.0000 0.0000", "2.3798 -4.1219 0.0000", "-2.3798 1.3740 4.3321"], "supercell_matrix": [[-2, -3, -1], [0, 2, -1], [3, 0, -1]], "nearest_image_Å": 12.7, "means_over_directions_in_r²SCAN": {"optical_permittivity": 3.1, "static_permittivity": 10.1, "mean_longitudinal_optical_phonon_meV": 108}, "masses_of_one_band_and_valley_in_HSE06": {"electron": {"density_of_states": 0.38, "harmonic_mean": 0.38}, "hole": {"density_of_states": 2.1, "harmonic_mean": 0.9}}}, "run_times": ["HSE06 relaxation and search for lower electronic states in our DFT code, 3 runs (190 atoms): 17 to 24 s each on one H100.", "HSE06 in our DFT code: both charges' relaxations, the points of both curves, and the searches for lower electronic states (190 atoms): 161 s on one H100.", "HSE06 relaxation of the perfect supercell, and band edges in the primitive cell, in our DFT code (190 atoms): 22 s on one H200.", "HSE06 electron–phonon couplings with the band edges in our DFT code (190 atoms): 77 s on one H100.", "DD-r²SCAN in our DFT code: both charges' relaxations, the points of both curves, and the searches for lower electronic states (190 atoms): 213 s on one H100.", "DD-r²SCAN relaxation of the perfect supercell, and band edges in the primitive cell, in our DFT code (190 atoms): 14 s on one H200.", "HISS in our DFT code: both charges' relaxations, the points of both curves, and the searches for lower electronic states (190 atoms): 213 s on one H100.", "HISS relaxation of the perfect supercell, and band edges in the primitive cell, in our DFT code (190 atoms): 28 s on one H200.", "r²SCAN in our DFT code: both charges' relaxations, the points of both curves, and the searches for lower electronic states (190 atoms): 676 s on 32 vCPUs (AMD EPYC 9755).", "r²SCAN relaxation of the perfect supercell, and band edges in the primitive cell, in our DFT code (190 atoms): 12 s on 32 vCPUs (AMD EPYC)."]}